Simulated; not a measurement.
{"material": "amorphous Si₆₉Al₂₀Zn₁₁ oxide", "family": "silicate glasses and oxynitrides", "design": {"base": "Si", "second": "Zn", "second_percent": 11, "third": "Al", "third_percent": 20, "fourth": null, "fourth_percent": 0, "nitrogen": 0}, "nominal_atomic_percent": {"Al": 7.17, "O": 64.16, "Si": 24.73, "Zn": 3.94}, "method": "The learned potential PET-MAD-S 1.6 cooled 6 melts of about 101 atoms (starting temperature 3900 to 4500 K) at 85 to 99 K/ps, with its pressure corrected to DFT's, to 45% of their starting temperature, and then to 300 K in a few ps. r²SCAN+rVV10 then relaxed each glass's atoms and volume at 0 K. Springs kept the hot anions from pairing. So fast a quench leaves more disorder than a real glass has, and the composition may really crystallise or unmix. VASP then calculated the cells in r²SCAN+rVV10 at one k-point, without spin. A cell counts as relaxed if no force is over 0.15 eV/Å. A learned potential proposes how the ions follow a strain or a field, and directions in which it slides are pinned. That can leave one cell's modulus a fifth too high. The moduli are Voigt's averages, an upper bound. Neighbours are counted within 1.32 times the cation's usual distance to its three nearest anions, and their means are over the cations. The mean bond length averages each kind of bond's median. The formation energy is from the elements' crystals and molecules, whose runs had their own cutoff and k-meshes, with no correction. The electrons' responses are plain r²SCAN's. The spectrum is of independent electrons on a finer mesh, with the empty bands raised by HSE06's shift. Tauc's line is fitted where α is 30,000 to 200,000 per cm, and no gap is given where it ends well below the cells' lowest transitions. The index is at 633 nm, from ε∞ in a finite field, with that spectrum's dispersion.", "check_against_measurements": {"summary": "Against measurements on dense films and bulk glasses of oxides and oxynitrides, this method's mean error, and its root-mean-square error in a change, were: density 1% low and 5% (45 cases); Young's modulus 18% low and 21% (29 cases); index 1% high and 3% (34 cases); dielectric constant κ 3% low and 37% (76 cases); Tauc gap 13% low and 23% (31 cases, and 1 with no value). Over amorphous materials of all sorts, they were 1% high and 2% for 50 bond lengths, and 1% high and 13% for 53 coordination numbers. No formation energy or thermal conductivity was compared.", "properties": {"density": {"bar": "met", "least_change_taken_as_resolved": "12%"}, "Young's modulus": {"bar": "missed, with an error in a change of 21% (23% among films), against a bar of 11% and 64% for predicting no change", "least_change_taken_as_resolved": "26%"}, "refractive index": {"bar": "missed, with an error in a change of 4.1% among films, against a bar of 3.5% and 19% for predicting no change", "least_change_taken_as_resolved": "7%"}, "dielectric constant κ": {"bar": "missed, with an error in a change of 37% (45% among films), against a bar of 15% and 90% for predicting no change", "least_change_taken_as_resolved": "45%"}, "Tauc gap": {"bar": "missed, with an error in a change of 23%, against a bar of 9% and 39% for predicting no change", "least_change_taken_as_resolved": "26%"}, "mean bond length": {"bar": "missed, with an error in a change of 2.7% among films, against a bar of 2% and 22% for predicting no change", "least_change_taken_as_resolved": "4%"}, "mean coordination number": {"bar": "missed, with an error in a change of 13% (15% among films), against a bar of 10% and 69% for predicting no change", "least_change_taken_as_resolved": "17%"}}}, "density_g_per_cm3": {"mean": 2.666, "standard_error": 0.03, "cells": 6}, "youngs_modulus_gpa": {"mean": 77.312, "standard_error": 3.448, "cells": 6}, "refractive_index": {"mean": 1.546, "standard_error": 0.011, "cells": 4}, "static_dielectric_constant": {"mean": 5.307, "standard_error": 0.154, "cells": 4}, "tauc_gap_ev": {"mean": 5.756, "standard_error": 0.195, "cells": 4}, "mean_coordination": {"mean": 4.078, "standard_error": 0.024, "cells": 6}, "mean_bond_length_angstrom": {"mean": 1.701, "standard_error": 0.002, "cells": 6}, "formation_energy_ev_per_atom": {"mean": -2.877, "standard_error": 0.006, "cells": 6}, "reuss_lower_bound_on_youngs_modulus_gpa": 66.281, "neighbours": {"Al": {"O": {"number": 4.227, "median_distance_angstrom": 1.777}}, "O": {"Al": {"number": 0.477, "median_distance_angstrom": 1.777}, "Si": {"number": 1.538, "median_distance_angstrom": 1.622}, "Zn": {"number": 0.264, "median_distance_angstrom": 2.019}}, "Si": {"O": {"number": 4.0, "median_distance_angstrom": 1.622}}, "Zn": {"O": {"number": 4.292, "median_distance_angstrom": 2.019}}}, "spectrum": {"note": "Near and below the gap it includes the defect states that so fast a quench leaves.", "photon_energy_ev": [4.8, 5.3, 5.8, 6.3, 6.8, 7.3, 7.8, 8.3, 8.8], "epsilon_2": [0.0, 0.003, 0.021, 0.056, 0.141, 0.202, 0.304, 0.416, 0.598]}, "notes_on_the_results": {"remarks": ["HSE06's highest filled and lowest empty levels at Γ, which may be a defect's, lie 5.27, 5.43, 5.47, 5.75 eV apart in the cells. It puts the six levels on each side of the gap 1.27 eV further apart, on average, than r²SCAN does.", "Tauc's line is fitted to the cells' mean r²SCAN spectrum of independent electrons, raised by that much, where α is 30,000 to 200,000 cm⁻¹. α first reaches 10,000 cm⁻¹ at 6.30 eV and 100,000 cm⁻¹ at 8.35 eV.", "The cells' own indices are 1.568, 1.523, 1.561, 1.534, and those cells' mean density is 2.679 g/cm³."]}, "run_times": ["melt and quench on the learned potential PET-MAD-S 1.6 (with VASP's single points, to correct its pressure), 6 runs (98 to 103 atoms): 4,327 to 11,659 s each on 4 vCPUs (AMD EPYC, Intel Xeon).", "r²SCAN+rVV10 relaxation in VASP, 6 runs (98 to 103 atoms): 631 to 1,536 s each on 16 vCPUs (AMD EPYC, Intel Xeon).", "r²SCAN response to a field in VASP, 4 runs (98 to 103 atoms): 759 to 2,023 s each on 16 vCPUs (AMD EPYC, Intel Xeon).", "r²SCAN+rVV10 force constants in VASP, 4 runs (98 to 103 atoms): 1,017 to 1,983 s each on 16 vCPUs (AMD EPYC).", "r²SCAN+rVV10 elastic constants in VASP, 6 runs (98 to 103 atoms): 1,536 to 3,254 s each on 16 vCPUs (AMD EPYC, Intel Xeon).", "HSE06 levels in VASP, 4 runs (98 to 103 atoms): 147 to 299 s each on 16 vCPUs (AMD EPYC, Intel Xeon).", "r²SCAN optical spectrum in VASP, 4 runs (98 to 103 atoms): 464 to 904 s each on 16 vCPUs (AMD EPYC, Intel Xeon).", "r²SCAN response to a field in VASP (again, by damped steps, as the Born charges had missed their sum rule) (98 atoms): 2,272 s on 16 vCPUs (AMD EPYC)."]}